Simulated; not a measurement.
{"formula": "Pd5Cu2Ag2", "space_group": "P-1", "property": "Bader charges", "method": {"name": "r²SCAN, with Bader's analysis of the density", "program": "our DFT code", "known_error": "In our tests on over 100 crystals, our DFT code's and VASP's mean charges of an element differed by 0.01 e in the median, and by about 0.3 e at most, in perchlorates, where our DFT code's match a calculation with all the electrons."}, "notes": ["Sites are numbered by element in the order of the structure's list, and are given only where an element's atoms differ by 0.05 e or more.", "A Bader charge is not an oxidation state: in a salt it's usually smaller, and in an alloy it also counts how the atoms share the space.", "Our own script averages the atoms' charges, and gives any maximum of the density on a bond between two like atoms of a non-metal or metalloid to those atoms.", "Electrons between the atoms, as in an electride, count as an atom's unless the density has a maximum there."], "values": {"mean_charges_e": {"Pd": -0.14, "Cu": 0.26, "Ag": 0.09}, "charges_of_unlike_sites_e": {"Pd1": -0.11, "Pd2": -0.16, "Pd3": -0.14}, "mean_basin_volumes_Å3": {"Pd": 15.7, "Cu": 11.8, "Ag": 15.2}}, "structure": {"cell": {"a": 4.735, "b": 4.773, "c": 6.199, "alpha": 74.45, "beta": 81.65, "gamma": 81.17}, "sites": [["Pd", "1a", 0, 0, 0], ["Pd", "2i", 0.2292, 0.1215, 0.55], ["Pd", "2i", 0.4468, 0.22, 0.1089], ["Cu", "2i", 0.3308, 0.6767, 0.3279], ["Ag", "2i", 0.1179, 0.5563, 0.7678]], "relaxed_in": "r²SCAN", "starting_structure": "a calculated one from the Alexandria database"}, "ground_state": {"method": "r²SCAN", "program": "our DFT code", "energy_above_hull_meV_per_atom": 44, "magnetic_order": "none"}, "run_times": {"this_property": ["Our DFT code, r²SCAN single point with Bader charges (9 atoms, 756 k-points): 37 s on 16 vCPUs (Intel Xeon)."]}}